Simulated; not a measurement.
{"material": "amorphous SiO₂/largely crystalline HfO₂ with an oxide layer of Th, at 10.9×10¹⁴ cations/cm²", "family": "thinner and thicker dipole layers between amorphous silica and largely crystalline hafnia", "design": {"dopant": "Th", "codopant": null, "share": 50, "cations": 12}, "added_cations_1e14_per_cm2": {"Th": 10.88}, "method": "Learned potentials made this structure. NEP89 quenched the two films, and PET-MAD relaxed them, and then, with every mass set to 25 u, melted the middle of the stack at 5000 K, held it at 3200 K for 4.5 ps, cooled it to 1400 K in 9 ps and then to 100 K, and relaxed it. r²SCAN at 500 eV (PAW, Γ point, dipole correction) then relaxed it for up to 12 steps, towards 0.12 eV/Å. Atoms tagged 0 stayed where the potentials put them, and those tagged 2 moved as one body. The undoped stacks' and crystalline oxides' values were calculated beforehand in the DFT code, with the same PAW files. A threshold shift is the vacuum step of a blank, which is the same stack with a layer of HfO₂, less this stack's. The blank's layer has as many cations as this one. What HSE06 adds to the blank is taken from a blank with eight. No cell was tested for whether bonds still join the silica to the hafnia.", "check_against_measurements": "At this dose the method failed its check. With La, Al and Y, mean shifts from the blank were 0.37 V off, where predicting no shift gives 0.29, though the three came out in the measured order. From the stack with no layer, which wasn't the check's zero, they were 0.20 V off. The measured values were interpolated or scaled from other doses, and the other elements and quantities are unchecked at this one. No measured shift was compared for Th.", "limits": "There is no silicon channel, gate metal or fixed charge, and the layer was put at the interface by hand. The potentials have no explicit long-range electrostatics. PET-MAD's energies favour large dipoles more than r²SCAN's do, so it probably exaggerates differences between layers. The slab's free faces can set its gap. The melt's height is fixed by an assumed volume for each oxide, which the added thickness mostly repeats.", "note": "This is one small glass. Its step scatters from glass to glass by 0.6 to 1.2 V, depending on the layer, so only the mean of many is a prediction. A state's shares are as the DFT code divides it among the atoms, and another division would give other shares.", "zero_of_the_shifts": "The blank only adds HfO₂ to HfO₂, which should shift nothing, yet its vacuum step lies 0.41 ± 0.05 V from that of the stack with no layer, for an unknown cause. So the zero of these shifts is unsure by about that much, and those from the blank were mostly more negative than the measured ones.", "threshold_shift_of_all_cells_V": {"mean": -0.515, "standard_error": 0.069, "cells": 127, "mean_from_the_stack_with_no_layer": -0.105}, "r2SCAN": {"vacuum_step_hafnia_less_silica_eV": 1.64, "slab_gap_eV": 3.128, "highest_filled_state_shares": {"Si": 0.0, "O": 0.95, "Hf": 0.04, "Th": 0.01}, "lowest_empty_state_shares": {"Si": 0.23, "O": 0.56, "Hf": 0.0, "Th": 0.21}, "threshold_shift_V": -2.379, "largest_force_left_eV_per_angstrom": 0.092, "dopants": {"Th": {"effective_coordination_number": 6.34, "oxygen_bond_angstrom": 2.379, "share_of_its_oxygens_on_Si": 0.52, "share_of_its_oxygens_on_Hf": 0.42}}, "Si_O_Si_bridges": 37, "oxygens_on_one_Si": 22, "O_O_bonds": 0}, "structure_from_the_learned_potentials": {"cell_angstrom": [10.5, 10.5, 32.0], "elements": "Si O O Si Si Si Si O O Si Si O Si O O O O O O Si O O Si O O O O Si O Si O Si O O O O O O Si O O O Si O Si O Si Si O Si O Si Si O O Si O O O O O O O Si O Si O O O O O O O O O O Hf O O O O O O Hf Hf O Hf Hf Hf Hf O Hf O O Hf Hf Hf O O O O O O Hf Hf O O O O O O O Hf O O Hf O O O O O Hf O Hf O O O O O O O Hf O Hf O Hf Hf O O O Hf O Hf Hf O O Th O O Th O Th O Th O O O O O O Th Th O Th O O O O Th Th O O Th O O Th Th O O O", "tags": "111001111100101010001101100110101000101010111000011100101001101101110101111211211211111112111211211121221121112122111221211122121221121121112211111111111111111111111111111111111111", "positions_angstrom": [[4.709, 8.092, 16.476], [3.18, 4.478, 10.614], [1.548, 5.518, 19.914], [3.596, 3.694, 6.455], [5.059, 10.08, 8.275], [8.815, 2.981, 13.583], [6.57, 1.061, 16.381], [3.723, 9.217, 15.776], [6.323, 5.116, 15.66], [4.66, 8.074, 12.937], [6.963, 6.134, 8.042], [6.933, 4.547, 8.333], [0.149, 10.028, 11.042], [4.485, 0.013, 5.064], [5.219, 3.694, 13.077], [4.47, 0.942, 7.578], [1.834, 10.435, 10.797], [0.477, 1.61, 7.722], [4.698, 9.013, 7.127], [1.615, 8.083, 6.914], [4.744, 4.048, 17.437], [10.388, 5.981, 9.129], [4.222, 6.594, 6.408], [7.595, 2.588, 12.522], [8.87, 3.935, 9.991], [10.227, 4.294, 7.064], [6.672, 10.283, 8.441], [2.07, 4.739, 11.827], [4.078, 0.866, 11.938], [5.058, 1.201, 6.061], [9.532, 6.522, 15.375], [3.952, 9.093, 5.663], [10.053, 10.401, 9.562], [4.401, 7.62, 5.127], [2.312, 8.982, 5.704], [0.42, 6.954, 6.841], [5.338, 0.76, 17.438], [8.428, 6.353, 7.34], [3.01, 3.532, 9.3], [5.656, 6.439, 7.15], [1.606, 6.02, 14.844], [4.059, 3.789, 8.002], [3.314, 0.669, 10.585], [3.147, 1.986, 9.699], [7.5, 3.39, 9.299], [4.502, 2.638, 5.611], [7.608, 0.792, 7.542], [0.862, 3.185, 7.539], [8.03, 2.126, 8.414], [7.433, 6.604, 11.076], [0.576, 4.591, 11.263], [9.86, 5.139, 10.418], [9.959, 5.845, 7.58], [2.048, 3.235, 6.439], [4.968, 6.75, 13.819], [10.395, 0.1, 7.976], [6.988, 6.852, 9.518], [1.39, 3.783, 8.966], [3.802, 5.15, 5.806], [4.105, 9.966, 9.628], [9.617, 0.0, 12.16], [8.996, 0.065, 7.113], [2.227, 3.766, 13.12], [6.387, 3.628, 12.002], [0.916, 9.347, 7.714], [1.107, 2.706, 13.842], [6.339, 3.097, 10.416], [0.531, 8.46, 11.409], [6.688, 1.162, 6.226], [3.617, 2.482, 15.482], [2.917, 7.122, 7.322], [9.035, 6.25, 11.246], [1.438, 0.816, 22.82], [1.58, 3.574, 22.274], [9.005, 8.082, 20.314], [6.84, 0.275, 26.936], [0.648, 3.744, 20.435], [0.583, 8.841, 15.715], [8.77, 6.052, 25.296], [9.714, 2.733, 21.776], [9.975, 9.787, 18.024], [10.034, 4.011, 24.554], [8.496, 4.481, 14.008], [5.142, 10.111, 19.118], [0.436, 5.195, 16.321], [8.673, 1.541, 19.139], [1.986, 10.148, 21.271], [5.277, 6.763, 22.327], [0.302, 2.392, 23.531], [5.367, 5.852, 25.805], [6.307, 8.444, 23.16], [5.652, 2.462, 24.165], [3.874, 6.777, 20.709], [3.68, 9.443, 25.764], [5.834, 10.191, 22.249], [10.38, 5.988, 23.934], [7.706, 7.63, 24.589], [4.371, 4.794, 22.217], [9.474, 4.678, 19.863], [3.944, 6.643, 16.433], [6.752, 4.853, 26.779], [1.582, 8.186, 19.962], [0.472, 7.553, 25.059], [5.6, 9.894, 25.745], [2.06, 6.999, 21.58], [3.835, 10.218, 22.776], [7.514, 2.718, 24.846], [6.248, 6.088, 24.042], [3.45, 7.418, 23.256], [1.213, 8.667, 22.413], [2.092, 2.515, 24.68], [9.219, 7.676, 23.246], [2.844, 0.587, 24.508], [6.165, 7.922, 25.916], [1.707, 1.226, 13.809], [7.012, 7.472, 19.719], [0.867, 2.652, 18.788], [6.485, 0.307, 24.128], [4.726, 4.139, 24.782], [8.362, 6.647, 18.316], [3.613, 6.583, 26.307], [3.004, 4.066, 23.655], [6.301, 8.01, 16.107], [9.023, 10.092, 19.866], [8.648, 9.309, 25.207], [9.992, 0.843, 24.651], [0.286, 6.045, 21.928], [9.004, 2.439, 26.885], [7.833, 10.495, 16.237], [1.94, 5.678, 24.273], [4.56, 1.329, 25.332], [10.148, 6.541, 19.593], [9.413, 4.062, 17.097], [8.282, 0.968, 25.766], [10.284, 2.844, 12.906], [10.323, 9.274, 23.986], [8.406, 4.094, 25.98], [6.576, 2.644, 22.337], [0.279, 0.16, 20.531], [5.843, 6.186, 18.698], [2.563, 7.711, 25.063], [1.558, 9.642, 24.812], [7.958, 2.338, 20.89], [4.877, 3.102, 21.101], [6.797, 5.243, 11.788], [1.534, 0.772, 16.944], [9.775, 1.85, 17.029], [7.23, 7.747, 12.156], [5.598, 8.807, 20.707], [3.616, 5.78, 18.638], [7.812, 0.336, 21.395], [7.074, 4.471, 17.796], [0.688, 3.229, 15.335], [2.992, 2.378, 17.728], [3.044, 8.653, 12.987], [4.064, 2.335, 22.848], [5.997, 1.027, 14.858], [2.185, 6.31, 12.157], [4.641, 7.687, 11.333], [3.446, 3.484, 19.75], [7.71, 10.406, 13.535], [3.778, 0.493, 14.189], [4.349, 8.474, 18.08], [1.769, 9.198, 17.691], [8.632, 8.595, 14.326], [5.531, 9.372, 13.392], [5.279, 1.015, 20.584], [8.8, 1.729, 14.632], [2.645, 7.972, 10.764], [0.599, 7.672, 13.948], [6.862, 6.325, 21.265], [2.232, 4.545, 17.113], [4.126, 4.678, 15.107], [3.064, 0.009, 19.387], [7.198, 9.371, 18.756], [8.709, 8.408, 16.711], [7.323, 6.385, 14.167], [0.483, 6.822, 17.736], [6.55, 3.471, 19.881], [7.309, 2.403, 16.866]]}, "structure_after_r2SCAN": {"cell_angstrom": [10.5, 10.5, 32.0], "elements": "Si O O Si Si Si Si O O Si Si O Si O O O O O O Si O O Si O O O O Si O Si O Si O O O O O O Si O O O Si O Si O Si Si O Si O Si Si O O Si O O O O O O O Si O Si O O O O O O O O O O Hf O O O O O O Hf Hf O Hf Hf Hf Hf O Hf O O Hf Hf Hf O O O O O O Hf Hf O O O O O O O Hf O O Hf O O O O O Hf O Hf O O O O O O O Hf O Hf O Hf Hf O O O Hf O Hf Hf O O Th O O Th O Th O Th O O O O O O Th Th O Th O O O O Th Th O O Th O O Th Th O O O", "tags": "111001111100101010001101100110101000101010111000011100101001101101110101111211211211111112111211211121221121112122111221211122121221121121112211111111111111111111111111111111111111", "positions_angstrom": [[5.093, 8.114, 16.431], [3.218, 4.575, 10.535], [2.029, 5.529, 19.9], [3.596, 3.694, 6.455], [5.059, 10.08, 8.275], [9.054, 3.034, 13.489], [6.947, 1.086, 16.341], [4.114, 9.241, 15.732], [6.63, 5.104, 15.524], [4.884, 8.139, 12.899], [6.963, 6.134, 8.042], [6.933, 4.547, 8.333], [0.286, 10.033, 11.01], [4.485, 0.013, 5.064], [5.35, 3.663, 13.055], [4.47, 0.942, 7.578], [1.921, 10.49, 10.789], [0.477, 1.61, 7.722], [4.698, 9.013, 7.127], [1.615, 8.083, 6.914], [5.132, 4.087, 17.401], [10.44, 5.988, 9.1], [4.222, 6.594, 6.408], [7.789, 2.666, 12.47], [8.943, 3.96, 9.943], [10.227, 4.294, 7.064], [6.672, 10.283, 8.441], [2.162, 4.802, 11.8], [4.218, 0.891, 11.924], [5.058, 1.201, 6.061], [9.858, 6.521, 15.418], [3.952, 9.093, 5.663], [10.105, 10.403, 9.56], [4.401, 7.62, 5.127], [2.312, 8.982, 5.704], [0.42, 6.954, 6.841], [5.741, 0.778, 17.411], [8.428, 6.353, 7.34], [3.019, 3.553, 9.297], [5.656, 6.439, 7.15], [1.935, 5.995, 14.822], [4.059, 3.789, 8.002], [3.39, 0.715, 10.619], [3.195, 2.027, 9.728], [7.548, 3.405, 9.302], [4.502, 2.638, 5.611], [7.608, 0.792, 7.542], [0.862, 3.185, 7.539], [8.03, 2.126, 8.414], [7.461, 6.642, 11.046], [0.647, 4.715, 11.272], [9.908, 5.177, 10.406], [9.959, 5.845, 7.58], [2.048, 3.235, 6.439], [5.214, 6.818, 13.773], [10.395, 0.1, 7.976], [6.983, 6.889, 9.488], [1.39, 3.783, 8.966], [3.802, 5.15, 5.806], [4.142, 9.995, 9.627], [9.811, 0.026, 12.154], [8.996, 0.065, 7.113], [2.403, 3.781, 13.023], [6.521, 3.643, 11.993], [0.916, 9.347, 7.714], [1.318, 2.709, 13.761], [6.418, 3.073, 10.422], [0.678, 8.46, 11.304], [6.688, 1.162, 6.226], [3.937, 2.515, 15.462], [2.917, 7.122, 7.322], [9.067, 6.305, 11.169], [1.973, 0.894, 22.729], [2.105, 3.664, 22.236], [9.482, 8.135, 20.221], [7.379, 0.348, 26.877], [1.18, 3.732, 20.396], [0.934, 8.844, 15.709], [9.309, 6.124, 25.237], [10.265, 2.727, 21.723], [10.385, 9.889, 17.934], [10.573, 4.084, 24.495], [8.832, 4.574, 13.834], [5.608, 10.122, 19.095], [0.816, 5.218, 16.349], [9.169, 1.592, 19.09], [2.503, 10.191, 21.221], [5.807, 6.823, 22.284], [0.839, 2.459, 23.491], [5.906, 5.924, 25.746], [6.853, 8.514, 23.098], [6.188, 2.537, 24.109], [4.376, 6.824, 20.668], [4.219, 9.516, 25.705], [6.366, 10.259, 22.199], [10.91, 6.057, 23.892], [8.245, 7.702, 24.53], [4.904, 4.844, 22.154], [9.985, 4.668, 19.881], [4.291, 6.688, 16.412], [7.291, 4.926, 26.72], [2.113, 8.184, 19.906], [1.011, 7.625, 25.001], [6.139, 9.967, 25.686], [2.578, 7.037, 21.563], [4.375, 10.283, 22.728], [8.053, 2.791, 24.787], [6.784, 6.154, 23.98], [4.004, 7.48, 23.212], [1.766, 8.718, 22.379], [2.631, 2.587, 24.621], [9.756, 7.761, 23.192], [3.383, 0.659, 24.449], [6.704, 7.995, 25.857], [1.944, 1.242, 13.747], [7.471, 7.491, 19.66], [1.33, 2.649, 18.73], [7.024, 0.38, 24.069], [5.265, 4.211, 24.723], [8.802, 6.642, 18.273], [4.152, 6.656, 26.248], [3.542, 4.137, 23.602], [6.673, 7.99, 16.018], [9.486, 10.147, 19.822], [9.187, 9.382, 25.148], [10.531, 0.916, 24.592], [0.771, 6.143, 21.877], [9.544, 2.511, 26.826], [8.158, 10.477, 16.122], [2.48, 5.75, 24.214], [5.099, 1.402, 25.273], [10.62, 6.543, 19.617], [9.812, 4.06, 17.112], [8.821, 1.04, 25.707], [10.513, 2.816, 12.794], [10.86, 9.336, 23.951], [8.945, 4.167, 25.922], [7.1, 2.682, 22.264], [0.782, 0.119, 20.448], [6.271, 6.226, 18.647], [3.102, 7.783, 25.004], [2.098, 9.714, 24.753], [8.489, 2.453, 20.814], [5.39, 3.14, 21.043], [6.864, 5.258, 11.719], [2.032, 0.784, 16.879], [10.211, 1.866, 16.999], [7.33, 7.798, 12.12], [6.1, 8.843, 20.669], [4.034, 5.829, 18.635], [8.298, 0.425, 21.316], [7.454, 4.515, 17.677], [0.958, 3.268, 15.248], [3.458, 2.374, 17.748], [3.252, 8.678, 12.954], [4.591, 2.395, 22.805], [6.303, 1.088, 14.842], [2.337, 6.351, 12.163], [4.822, 7.736, 11.289], [3.877, 3.499, 19.757], [7.969, 10.416, 13.568], [4.039, 0.58, 14.232], [4.793, 8.508, 18.033], [2.181, 9.23, 17.67], [8.972, 8.57, 14.266], [5.734, 9.462, 13.328], [5.743, 1.061, 20.515], [9.044, 1.804, 14.556], [2.815, 7.987, 10.738], [0.903, 7.672, 13.954], [7.386, 6.362, 21.214], [2.622, 4.549, 17.075], [4.374, 4.714, 15.072], [3.531, 0.053, 19.316], [7.656, 9.395, 18.682], [9.114, 8.423, 16.711], [7.612, 6.452, 14.133], [0.93, 6.843, 17.741], [7.035, 3.523, 19.795], [7.725, 2.392, 16.857]]}, "run_times": ["melt and quench of 2 cells with the learned potential PET-MAD, 64 runs (180 atoms): 2,198 to 5,347 s each on 4 vCPUs (AMD EPYC, Intel Xeon).", "r²SCAN relaxation, 127 runs (180 atoms): 214 to 1,680 s each on 16 vCPUs (AMD EPYC, Intel Xeon).", "HSE06 single point, 4 runs (180 atoms): 546 to 1,137 s each on 16 vCPUs (AMD EPYC, Intel Xeon)."]}